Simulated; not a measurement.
{"formula": "Hf2Si", "space_group": "I4/mcm", "property": "orbital make-up of the electronic states", "method": {"name": "r²SCAN, with Löwdin's projections of the states", "program": "our DFT code", "known_error": "In our tests on 61 crystals, our DFT code and VASP agreed within 0.05 eV on a centre and 1 point on a share nine times in ten, but another choice of orbitals often changes a share by 10 to 60% of itself, and typically moves a centre by 0.1 eV, or by 0.3 for an early metal's d and 0.7 for a metal's p."}, "notes": ["Our DFT code projects the states on free atoms' orbitals, made orthogonal by Löwdin's method, and our own script averages over energy, so counts and shares are approximate.", "A shell's centre is the mean energy of the middle 80% of its filled states, over all its element's atoms, and its marks are the means around their 10% and 90% points. Its count includes its share of the bonds, so a formally empty shell has one too.", "Energies are from the Fermi level, and states are counted down to −17 eV. A shell may have gaps between its marks, so its centre is a mean and needn't be a level. Weight in a distant band can pull a mark far out, and the centre too.", "Densities of states are of both spins, and are converged to about 5%, except beside narrow peaks and in dips. Those at the Fermi level are averaged over about 0.1 eV, so beside a steep edge they take in its tail.", "The rest of the states lies in shells that aren't named, such as most elements' outer s, or in no orbital, as between the atoms. Most metals' empty p shells aren't projected on, so their neighbours' counts and shares take in part of that weight.", "These states are calculated without spin–orbit coupling, which would split Hf 5d."], "structure": {"cell": {"a": 6.556, "c": 5.171}, "sites": [["Hf", "8h", 0.1568, 0.6568, 0], ["Si", "4a", 0, 0, 0.25]], "relaxed_in": "r²SCAN", "starting_structure": "a calculated one from the Materials Project"}, "values": {"filled_shells": {"Hf 5d": {"electrons_per_atom": 3.1, "centre_eV": -1.71, "lower_mark_eV": -5.3, "upper_mark_eV": -0.5}, "Si 3p": {"electrons_per_atom": 3.0, "centre_eV": -3.31, "lower_mark_eV": -6.9, "upper_mark_eV": -1.2}}, "states_at_the_fermi_level_per_eV_per_atom": 0.38, "mean_states_per_eV_per_atom_in_ranges_from_the_fermi_level": {"−1.5 to 0 eV": 0.96, "−0.3 to 0 eV": 0.36, "0 to 0.3 eV": 0.32, "0 to 1.5 eV": 0.44}, "shares_at_the_fermi_level_percent": {"Hf 5d": 83, "Si 3p": 7, "the rest": 9}, "states_at_the_fermi_level_per_eV_per_atom_of_its_element": {"Hf 5d": 0.48, "Si 3p": 0.085}}, "ground_state": {"method": "r²SCAN", "program": "our DFT code", "energy_above_hull_meV_per_atom": 0, "magnetic_order": "none"}, "notes_on_the_results": {"notes": ["Within 1.5 eV of the Fermi level the density of states, per eV and atom and averaged over about 0.1 eV, is highest (1.50) at −0.95 eV. It stays above half of that from −1.63 to −0.48 eV. Within 1.5 eV of the Fermi level it is lowest (0.24) at +0.30 eV."]}, "run_times": {"this_property": ["Our DFT code, r²SCAN single point with density of states (6 atoms, 9×9×9 k-mesh, 16×16×16 k-mesh for the density of states): 24 s on 16 vCPUs (AMD EPYC)."]}}